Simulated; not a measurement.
{"formula": "Ba2HI2F", "space_group": "P-4m2", "property": "band gap", "method": {"name": "HSE06, without phonons or spin–orbit coupling, but for the values that name the coupling", "program": "dft"}, "notes": ["The change that spin–orbit coupling makes to the gap is from HSE06 made self-consistent with it."], "values": {"band_gap_eV": 4.53, "gap_type": "direct", "valence_top_at": "Z", "conduction_bottom_at": "Z", "least_direct_gap_eV": 4.53, "band_gap_with_spin_orbit_eV": 4.35, "gap_type_with_spin_orbit": "indirect, but nearly direct", "least_direct_gap_with_spin_orbit_eV": 4.37}, "structure": {"cell": {"a": 4.689, "c": 7.743}, "sites": [["Ba", "2g", 0, 0.5, 0.1703], ["H", "1a", 0, 0, 0], ["I", "2g", 0, 0.5, 0.6567], ["F", "1b", 0.5, 0.5, 0]], "relaxed_in": "r²SCAN+rVV10", "starting_structure": "a calculated one from the Open Quantum Materials Database"}, "ground_state": {"method": "r²SCAN+rVV10", "program": "dft", "energy_above_hull_meV_per_atom": 0, "band_gap_eV": 4.0, "band_gap_with_spin_orbit_eV": 3.85, "magnetic_order": "none"}, "notes_on_the_results": {"on_the_method": {"known_error": "In our tests on ten ionic halides to which it gave 4 to 6 eV, HSE06 was 1.1 to 2.6 eV narrower than the measured band gap."}}, "run_times": {"this_property": ["HSE06 single point with band energies, 2 runs (6 atoms, 32 k-points, bands at 1 k-point): 12 s each on 16 vCPUs (Intel Xeon).", "HSE06+SOC single point with band energies (6 atoms, 32 k-points, bands at 1 k-point): 41 s on 16 vCPUs (Intel Xeon).", "Together these used 17 vCPU-minutes."]}}